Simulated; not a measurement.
{"formula": "MgPd6Al", "space_group": "P4/mmm", "property": "Bader charges", "method": {"name": "r²SCAN, with Bader's analysis of the density", "program": "our DFT code", "known_error": "In our tests on over 100 crystals, our DFT code's and VASP's mean charges of an element differed by 0.01 e in the median, and by about 0.3 e at most, in perchlorates, where our DFT code's match a calculation with all the electrons."}, "notes": ["Sites are numbered by element in the order of the structure's list, and are given only where an element's atoms differ by 0.05 e or more.", "A Bader charge is not an oxidation state: in a salt it's usually smaller, and in an alloy it also counts how the atoms share the space.", "Our own script averages the atoms' charges, and gives any maximum of the density on a bond between two like atoms of a non-metal or metalloid to those atoms.", "Electrons between the atoms, as in an electride, count as an atom's unless the density has a maximum there."], "structure": {"cell": {"a": 5.551, "c": 3.852}, "sites": [["Mg", "1a", 0, 0, 0], ["Pd", "2f", 0, 0.5, 0], ["Pd", "4k", 0.2557, 0.2557, 0.5], ["Al", "1c", 0.5, 0.5, 0]], "relaxed_in": "r²SCAN", "starting_structure": "a calculated one from the Alexandria database"}, "values": {"mean_charges_e": {"Mg": 1.62, "Pd": -0.56, "Al": 1.75}, "charges_of_unlike_sites_e": {"Pd1": -0.52, "Pd2": -0.58}, "mean_basin_volumes_Å3": {"Mg": 5.3, "Pd": 17.7, "Al": 7.2}}, "ground_state": {"method": "r²SCAN", "program": "our DFT code", "energy_above_hull_meV_per_atom": 29, "magnetic_order": "none"}, "run_times": {"this_property": ["Our DFT code, r²SCAN single point with Bader charges (8 atoms, 784 k-points): 20 s on 4 vCPUs (AMD EPYC)."]}}